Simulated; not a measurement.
{"film": "phosphosilicate glass with one P to eight Si", "gas": "CO", "method": "Plane-wave PAW DFT in VASP 6.6.1, at Γ, in fixed periodic cells with one neutral molecule or atom of the gas. The learned potential PET-MAD-S 1.6, with D3, proposed the sites and paths, and chose the optimiser's steps. Any structure here was then relaxed on r²SCAN+rVV10's own forces, with a cutoff of 400 eV and VASP's standard PAW datasets for most non-metals. Those settings also gave the vibrations, and leave multiple bonds such as N₂'s about 1% too long. Energies are single points at those structures, with more accurate datasets and a cutoff of 600 eV, in r²SCAN+rVV10, rev-vdW-DF2, PBE0-D3(BJ) and r²SCAN. The last lacks long-range dispersion, and any of them may prefer another site or path than the first's. Spin is assumed to be absent. Energies have no zero-point or thermal term, unless they say so.", "cells": "The film is modelled by 5 periodic cells, with no surface, which were chosen from 12 for a low energy and a wide gap. Each was built from chosen groups, with no dangling bond, by Wooten, Winer and Weaire's bond switching on our own rough springs, at a chosen 2.2 g/cm³, so its chemistry is assumed, and a deposited film has more defects. The learned potential PET-MAD-S 1.6 then relaxed each, with or without a brief anneal, and kept whichever of 50 or more local disturbances lowered it, and r²SCAN+rVV10 relaxed it to zero stress. This case tried 5 of them, with their atoms relaxed again in VASP.", "check_against_measurements": "This case has no verdict of its own. r²SCAN+rVV10's medians, with zero-point energy, were compared with measurements by marks that were set beforehand. For He, Ne, H₂, O₂, Ar and N₂ in plain, melt-quenched amorphous SiO₂ they're 0.07 eV from silica glass's heats of solution on average, and five bind too strongly. That passes the mark of 0.1 eV, but is 64% of their mean size, so it shows little more than that they're small. SiO₂ of ordinary density that was built by bond switching does the same.", "known_errors": "These are in r²SCAN+rVV10, with percentages of the values' mean size. A case's cells scatter by 0.12 eV (33%) on average, as a standard deviation, so a median of five is itself rough. In cells of 22 films, nearly all of light elements, eight k-points, relaxing at the final settings, or single points in a second code (our DFT code) each moved the value by at most 0.006 eV (under 2%) on average, as did eight copies of the cell with one molecule, in the learned potential. A harder search from another seed found a site more than 0.05 eV lower in 1 of 30 cells, by 0.38 eV (57% of that one).", "film_alone": {"atoms_in_a_cell": {"Si": 32, "P": 4, "O": 74}, "density_g_per_cm3": 2.31, "median_gap_at_Γ_eV": {"r²SCAN+rVV10": 5.77, "rev-vdW-DF2": 5.05, "PBE0-D3(BJ)": 7.79, "r²SCAN": 5.9}}, "definitions": "A cell's energy of solution is that of moving one molecule or atom from the vacuum to the lowest site found in that cell, and is negative where it binds. The gas has to stay whole, with no new covalent bond, though it may bind to a metal's ion, and H₂O, NH₃, HF and H₂ to any cation. The potential relaxed it from dozens of starts in each cell, and r²SCAN+rVV10 from the lowest few of those. A real film also has rare sites that cells so small lack, which could hold the first of a gas more tightly. The gas's vibrations are harmonic, with the film held. One whose force constant is negative or under 0.05 eV/Å² is listed as soft, and is raised to that wherever it's used. The film's strain energy is that of its atoms as they stand, with the gas taken away, minus the relaxed film's. Two of the film's atoms count as bonded up to 0.33 Å beyond their covalent radii's sum, but not a metal to a metal, Si or Ge, nor two cations that only share an edge. A bond is listed as broken or made only if their distance also changes by more than 0.5 Å.", "cells_with_a_value": 5, "free_gas_in_r²SCAN+rVV10": {"bonds_Å": [1.135], "wavenumbers_per_cm": [2190]}, "median_energy_of_solution_eV": {"r²SCAN+rVV10": -0.3, "rev-vdW-DF2": -0.26, "PBE0-D3(BJ)": -0.3, "r²SCAN": -0.06}, "methods_with_dispersion_agree": {"on_the_sign": true, "spread_eV": 0.04, "as_a_percent_of_r²SCAN+rVV10's": 13}, "r²SCAN+rVV10's_median_with_the_gas's_zero-point_energy_eV": -0.27, "by_cell": {"cell 1": {"energy_above_the_free_gas_eV": {"r²SCAN+rVV10": -0.3, "rev-vdW-DF2": -0.26, "PBE0-D3(BJ)": -0.3, "r²SCAN": -0.06}, "r²SCAN+rVV10": {"zero-point_energy_above_the_free_gas's_eV": 0.03, "gas's_wavenumbers_per_cm": [30, 70, 90, 110, 120, 2190], "gas's_bonds_Å": [1.136], "nearest_contacts_Å": "O···O 3.08, O···O 3.11, O···O 3.14, C···O 3.16, C···O 3.25, O···O 3.33", "gas's_Bader_charge": 0.0, "from_its_centre_to_the_untouched_film's_nearest_atom_Å": 3.05, "film's_largest_move_Å": "O 0.05", "film's_strain_energy_eV": 0.0, "film's_bonds_changed": "none", "gas's_atoms_from_its_centre_Å": "O 0.40 -0.07 0.27; C -0.53 0.09 -0.36", "film's_atoms_within_4_Å_of_that_centre": "O 0.14 3.02 0.60; O 1.89 -0.96 -2.34; O -1.98 -1.96 1.56; O 0.57 -2.36 2.33; O -0.39 -3.41 0.04; Si -0.73 -3.00 1.57; O -0.26 -0.29 -3.58; O 3.62 -0.29 -0.51; O -1.98 3.07 -0.95; Si -0.52 3.67 -0.73; O 0.33 3.21 -1.98; Si 1.34 -0.05 -3.57; Si 3.26 -1.42 -1.61; O -0.26 2.40 3.12"}}, "cell 2": {"energy_above_the_free_gas_eV": {"r²SCAN+rVV10": -0.33, "rev-vdW-DF2": -0.31, "PBE0-D3(BJ)": -0.35, "r²SCAN": -0.11}, "r²SCAN+rVV10": {"zero-point_energy_above_the_free_gas's_eV": 0.02, "gas's_wavenumbers_per_cm": [30, 60, 70, 110, 120, 2180], "gas's_bonds_Å": [1.136], "nearest_contacts_Å": "C···O 3.13, C···O 3.20, O···O 3.21, O···O 3.24, C···O 3.32, C···O 3.34", "gas's_Bader_charge": 0.0, "from_its_centre_to_the_untouched_film's_nearest_atom_Å": 3.19, "film's_largest_move_Å": "O 0.04", "film's_strain_energy_eV": 0.0, "film's_bonds_changed": "none", "gas's_atoms_from_its_centre_Å": "O 0.08 -0.03 -0.48; C -0.10 0.04 0.64", "film's_atoms_within_4_Å_of_that_centre": "O -2.90 1.35 0.13; O 3.16 0.14 -1.36; O 2.39 1.41 2.11; O -1.56 -2.99 -1.09; O -1.84 -2.65 1.54; O 2.97 -2.05 0.23; O 0.28 -2.23 -2.84; O -1.77 2.56 -1.97; O 0.47 -2.46 2.78; Si -3.05 1.76 -1.44; Si 3.49 -1.43 -1.17"}}, "cell 3": {"energy_above_the_free_gas_eV": {"r²SCAN+rVV10": -0.37, "rev-vdW-DF2": -0.35, "PBE0-D3(BJ)": -0.36, "r²SCAN": -0.12}, "r²SCAN+rVV10": {"zero-point_energy_above_the_free_gas's_eV": 0.02, "gas's_wavenumbers_per_cm": [50, 60, 70, 80, 130, 2170], "gas's_bonds_Å": [1.138], "nearest_contacts_Å": "C···O 3.14, C···O 3.15, O···O 3.26, O···O 3.32, O···O 3.34, O···O 3.35", "gas's_Bader_charge": 0.0, "from_its_centre_to_the_untouched_film's_nearest_atom_Å": 3.23, "film's_largest_move_Å": "O 0.06", "film's_strain_energy_eV": 0.0, "film's_bonds_changed": "none", "gas's_atoms_from_its_centre_Å": "O 0.48 0.02 -0.07; C -0.64 -0.02 0.09", "film's_atoms_within_4_Å_of_that_centre": "O -0.97 3.06 -0.39; O -1.26 -2.92 -0.98; O 0.78 2.15 2.46; O 0.09 -3.19 1.05; O 1.24 -0.28 3.18; O 1.14 -3.07 -1.13; O -1.39 1.86 -2.61; O -0.42 -0.47 -3.54; O 2.81 -1.31 -1.94; Si 1.96 1.15 2.92; P -0.05 -3.74 -0.41; O 3.15 1.16 1.82; O 3.78 0.82 -0.73; Si -0.91 3.30 -2.00; O -1.42 -0.25 3.70"}}, "cell 4": {"energy_above_the_free_gas_eV": {"r²SCAN+rVV10": -0.29, "rev-vdW-DF2": -0.18, "PBE0-D3(BJ)": -0.24, "r²SCAN": -0.02}, "r²SCAN+rVV10": {"zero-point_energy_above_the_free_gas's_eV": 0.04, "gas's_wavenumbers_per_cm": [60, 100, 120, 150, 230, 2170], "gas's_bonds_Å": [1.137], "nearest_contacts_Å": "C···O 2.68, O···O 3.01, C···O 3.04, O···O 3.06, O···O 3.07, O···O 3.09", "gas's_Bader_charge": -0.01, "from_its_centre_to_the_untouched_film's_nearest_atom_Å": 2.76, "film's_largest_move_Å": "O 0.12", "film's_strain_energy_eV": 0.02, "film's_bonds_changed": "none", "gas's_atoms_from_its_centre_Å": "O -0.06 -0.31 0.37; C 0.08 0.41 -0.49", "film's_atoms_within_4_Å_of_that_centre": "O -2.13 1.87 -0.09; O 0.80 -2.26 -1.75; O 3.04 0.32 0.21; O -3.11 -0.51 0.12; O -0.01 2.60 1.84; O 1.91 1.04 2.45; O -0.38 0.58 3.32; P 0.55 1.74 2.86; O 0.99 -3.16 0.75; O 2.55 -0.40 -2.30; Si 0.32 -3.38 -0.72; O -1.28 -3.19 -0.55; Si -3.51 1.04 -0.08; Si 3.12 1.38 1.40; O 0.48 -1.90 3.18; Si 1.87 -1.78 -2.83; Si -1.93 3.12 -1.11; Si 3.67 -0.16 -1.18; Si 0.37 -3.24 2.25"}}, "cell 5": {"energy_above_the_free_gas_eV": {"r²SCAN+rVV10": -0.29, "rev-vdW-DF2": -0.25, "PBE0-D3(BJ)": -0.25, "r²SCAN": -0.04}, "r²SCAN+rVV10": {"zero-point_energy_above_the_free_gas's_eV": 0.04, "gas's_wavenumbers_per_cm": [60, 100, 120, 150, 200, 2180], "gas's_bonds_Å": [1.136], "nearest_contacts_Å": "C···O 2.82, O···O 2.88, O···O 3.01, O···O 3.04, C···O 3.05, C···O 3.13", "gas's_Bader_charge": -0.01, "from_its_centre_to_the_untouched_film's_nearest_atom_Å": 2.93, "film's_largest_move_Å": "O 0.40", "film's_strain_energy_eV": 0.03, "film's_bonds_changed": "none", "gas's_atoms_from_its_centre_Å": "O 0.17 -0.07 0.45; C -0.22 0.09 -0.60", "film's_atoms_within_4_Å_of_that_centre": "O 0.56 -2.29 -1.90; O 2.54 1.23 1.43; O -1.90 -1.86 1.72; O -2.60 -2.11 -0.65; O 0.36 2.71 -2.04; O -0.90 -0.30 3.29; O 2.31 1.08 -2.35; O -2.24 2.19 -1.76; O 0.82 3.24 1.34; P -0.98 -1.83 2.96; Si 2.29 2.73 0.93; O 2.87 -1.37 1.94; P 1.92 2.45 -2.08; O -1.71 -1.51 -3.01; O 0.31 -2.50 2.82; Si -0.18 -1.88 -3.28; Si 2.83 0.11 2.57; O 2.40 2.93 -0.67; Si -1.06 2.49 -2.82; O 3.13 -2.06 -1.10; Si 1.97 -3.05 -1.62"}}}, "run_times": ["r²SCAN+rVV10 relaxation and vibrations of the free gas, in VASP (2 atoms): 667 s on 16 vCPUs (AMD EPYC).", "single points in r²SCAN+rVV10, then rev-vdW-DF2, then r²SCAN, then PBE0-D3(BJ), in VASP, 16 runs (2 to 112 atoms): 187 to 1,833 s each on 16 vCPUs (AMD EPYC, Intel Xeon).", "r²SCAN+rVV10 relaxation of the film alone, in VASP, 11 runs (110 atoms): 235 to 1,191 s each on 16 vCPUs (AMD EPYC, Intel Xeon).", "the search for sites and paths with the learned potential PET-MAD-S 1.6, 5 runs (112 atoms): 2,718 to 5,924 s each on 16 vCPUs (AMD EPYC, Intel Xeon).", "r²SCAN+rVV10 relaxation of the gas at a site, in VASP, 17 runs (112 atoms): 258 to 799 s each on 16 vCPUs (AMD EPYC, Intel Xeon).", "r²SCAN+rVV10 search for the saddle at a top, in VASP, 27 runs (112 atoms): 437 to 1,555 s each on 16 vCPUs (AMD EPYC, Intel Xeon).", "r²SCAN+rVV10 relaxations from both sides of the highest top, in VASP, 5 runs (112 atoms): 1,469 to 2,433 s each on 16 vCPUs (AMD EPYC, Intel Xeon).", "single points in r²SCAN+rVV10, in VASP, 10 runs (110 atoms): 230 to 363 s each on 16 vCPUs (AMD EPYC, Intel Xeon).", "r²SCAN+rVV10 vibrations of the gas in the held film, in VASP, 10 runs (112 atoms): 681 to 1,209 s each on 16 vCPUs (AMD EPYC, Intel Xeon)."]}